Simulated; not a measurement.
{"formula": "RuO(PO4)", "space_group": "C2/c", "property": "band gap", "method": {"name": "HSE06, without phonons or spin–orbit coupling", "program": "dft", "known_error": "In our one test on a magnet of a 4d or 5d metal HSE06's gap was about 2 eV wider than the measured one, and in 44 magnetic insulators of 3d metals it missed by 0.7 eV on average."}, "notes": ["Whether the gap is direct is judged in the zone of the magnetic cell, which is twice as large as the crystal's primitive cell and folds its bands.", "The remaining notes are on the crystal's structure and ground state.", "r²SCAN can choose the wrong magnetic order, or give one to a crystal that really has none."], "caution": "Some of these results are doubtful; see the notes after them.", "values": {"band_gap_eV": 1.81, "gap_type": "direct", "least_direct_gap_eV": 1.81}, "structure": {"cell": {"a": 7.287, "b": 7.187, "c": 7.175, "beta": 119.74}, "sites": [["Ru", "4a", 0, 0, 0], ["P", "4e", 0, 0.3809, 0.25], ["O", "4e", 0, 0.9371, 0.25], ["O", "8f", -0.0084, 0.2623, 0.0668], ["O", "8f", 0.1903, 0.5114, 0.3423]], "relaxed_in": "r²SCAN", "starting_structure": "a calculated one from the Alexandria database"}, "ground_state": {"method": "r²SCAN", "program": "dft", "energy_above_hull_meV_per_atom": 7, "band_gap_eV": 0.57, "magnetic_order": "antiferromagnetic"}, "notes_on_the_results": {"notes": ["HSE06 can hold up moments and open a false gap in a compound of a 4d or 5d metal that is really a metal, as many ruthenates and molybdates are.", "The remaining notes are on the crystal's structure and ground state.", "The crystal lies 7 meV per atom above another structure of this formula, one from our own calculations in space group C2/c too but with its atoms arranged differently.", "The ground state leaves out spin–orbit coupling, which is strong on Ru, and can change or remove the moments, and with them the order and any gap."]}, "run_times": {"this_property": ["HSE06 single point with band energies (28 atoms, 3×3×3 k-mesh, bands at 7 k-points, spin-polarised): 48 s on 16 vCPUs (AMD EPYC)."]}}